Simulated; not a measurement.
{"material": "HfC on 4H-SiC(000-1)", "family": "contacts to silicon carbide", "design": {"semiconductor": "4H-SiC", "face": "(000-1)", "contact": "HfC"}, "name": "HfC on 4H-SiC(000-1)", "semiconductor": "4H-SiC", "semiconductor_face": "(000-1)", "contact": "HfC", "contact_structure": "rock salt", "contact_space_group": "Fm-3m", "spin": "none, so any magnetic order is left out", "terminating_element": null, "segregated_element": null, "method": "Periodic cells of alternating semiconductor and contact, each with two interfaces and its own orientation of the contact, which takes the strain. The learned potential PET-MAD chose each cell's endings and arrangement. Our DFT code then relaxed all but the semiconductor's middle in r²SCAN (PAW, 480 eV). A barrier joins r²SCAN's Fermi level to the bulk's HSE06 band edges through the electrostatic potential in that middle, with spin–orbit coupling in the valence edge. It is the named face's, and the interface energy is the mean of that face's and the opposite one's. The interface energy is against the bulk semiconductor and the strained contact, whose strain energy is the learned potential's, at the chemical potentials given, which are in the middle of any range that is left free, and against the pure element for any added atoms. That with no reservoir has each cell at the potentials that favour it least, of those that the two crystals allow. A relaxation has settled once its forces are under 0.12 eV/Å and the next step promises under 0.03 eV, or once they are under 0.35 eV/Å and two steps have gained under 0.03 eV.", "check_against_measurements": {"summary": "This method failed its comparison with measurements on such contacts. Against 8 published barriers of cleanly laid or reacted contacts on bare 6H-SiC, it was 0.39 eV off (root mean square), and 0.18 eV too high on average. Seven more, on oxygen-covered 3C-SiC, were 0.71 eV too low. Over all 15, the difference between two contacts was 0.51 eV off, which is worse than the 0.41 eV of predicting none, and had the right sign in only 12 of 23 pairs that differ by 0.2 eV or more. Most compounds, and interface energies, are unchecked. The calculated gaps are 0.11 to 0.14 eV under the measured ones in Hara's thesis (Kyoto University). So these values are this method's, and aren't known to be a real contact's.", "properties": {}}, "notes": ["with one cell, the barrier is that of the arrangement found, and another search could give a different one", "on this polar face the barrier is rough, as the potential's slope in the semiconductor's middle is followed in a straight line to the face", "every interface is clean and at 0 K; the search lets the outer 3 to 4 Å of each crystal mix, which for a reactive metal can take up most or all of the contact, as that may be only 11 Å thick", "the search is short and can miss the lowest arrangement, and the barriers have no image lowering or band bending", "the k-mesh is shifted to leave out the zone's centre, so states at a band's very edge aren't sampled; a negative barrier means that the Fermi level lies in the band, and its size is rough", "VASP supplied the band edges' small steps from the k-mesh to the true extrema, and the spin–orbit shift", "the search could add or remove outer atoms, so the element that meets the contact needn't be the one that usually ends this face"], "electron_barrier_eV": 0.11, "hole_barrier_eV": 3.03, "hse06_band_gap_eV": 3.14, "interface_energy_J_per_m2": 1.71, "interface_energy_with_no_reservoir_J_per_m2": 2.05, "values_are": "means over the cells", "cells_without_a_result": 0, "barrier_standard_error_eV": 0.27, "barrier_standard_error_is": "from the 0.27 eV by which such a contact's cells usually scatter", "chemical_potentials_against_the_elements_eV": {"Si": -0.36, "C": -0.36, "Hf": -1.93}, "cells": [{"contact_face": "(111)", "contact_strains_percent": [-6.3, -6.3], "area_angstrom2": 24.6, "formula": "C42Hf15Si30", "electron_barrier_eV": 0.11, "hole_barrier_eV": 3.03, "interface_energy_J_per_m2": 1.71, "rough_electron_barrier_at_the_opposite_face_eV": 1.49, "k_mesh": [6, 6, 1], "largest_force_eV_per_angstrom": 0.097, "relaxation_settled": true, "thickest_mixed_layer_angstrom": 0.0, "contact_atoms": 30, "contact_atoms_over_3.6_angstrom_from_the_semiconductors": 18, "structure_from_the_learned_potential": {"lattice_angstrom": [[4.614, 2.664, 0.0], [-4.614, 2.664, 0.0], [-1.548, 0.877, 38.187]], "species": ["Hf", "Hf", "Hf", "C", "C", "C", "Hf", "Hf", "Hf", "Si", "Si", "Si", "C", "C", "C", "Si", "Si", "Si", "C", "C", "C", "Si", "Si", "Si", "C", "C", "C", "Si", "Si", "Si", "C", "C", "C", "Si", "Si", "Si", "C", "C", "C", "Si", "Si", "Si", "C", "C", "C", "Si", "Si", "Si", "C", "C", "C", "Si", "Si", "Si", "C", "C", "C", "Si", "Si", "Si", "C", "C", "C", "Si", "Si", "Si", "C", "C", "C", "Hf", "Hf", "Hf", "C", "C", "C", "Hf", "Hf", "Hf", "C", "C", "C", "Hf", "Hf", "Hf", "C", "C", "C"], "cartesian_positions_angstrom": [[-1.53, 4.447, -15.303], [0.008, 1.783, -15.303], [-3.068, 1.783, -15.303], [-1.531, 2.67, -13.904], [-4.607, 2.67, -13.904], [1.545, 2.67, -13.904], [-3.071, 3.56, -12.587], [0.005, 3.56, -12.587], [-1.533, 0.897, -12.587], [1.539, 2.666, -10.366], [-1.537, 2.666, -10.366], [0.001, 5.33, -10.366], [-3.075, 3.554, -9.761], [3.076, 3.554, -9.761], [0.001, 3.554, -9.761], [3.076, 3.556, -7.865], [-3.076, 3.556, -7.865], [0.0, 3.555, -7.865], [1.538, 4.443, -7.258], [-1.538, 4.443, -7.258], [-0.0, 1.779, -7.256], [0.0, 1.777, -5.349], [1.538, 4.441, -5.35], [-1.538, 4.441, -5.35], [1.538, 0.889, -4.727], [-1.538, 0.888, -4.727], [0.0, 3.553, -4.727], [1.538, 0.888, -2.832], [-1.538, 0.888, -2.832], [0.0, 3.552, -2.832], [-1.538, 2.664, -2.209], [0.0, 0.0, -2.209], [1.538, 2.664, -2.209], [-1.538, 2.664, -0.315], [0.0, 0.0, -0.315], [1.538, 2.664, -0.315], [1.538, 0.888, 0.315], [-1.538, 0.888, 0.315], [0.0, 3.552, 0.315], [1.538, 0.888, 2.203], [-1.538, 0.888, 2.203], [0.0, 3.552, 2.203], [0.0, 1.776, 2.826], [1.538, 4.44, 2.826], [-1.538, 4.44, 2.826], [-0.0, 1.775, 4.718], [1.538, 4.439, 4.718], [-1.538, 4.439, 4.718], [1.538, 0.887, 5.356], [-1.539, 0.887, 5.356], [-0.0, 3.55, 5.356], [-0.0, 3.549, 7.234], [-1.538, 0.885, 7.234], [1.538, 0.885, 7.234], [-4.614, 2.661, 7.871], [-1.538, 2.661, 7.871], [1.538, 2.661, 7.871], [-1.538, 2.66, 9.745], [-4.614, 2.66, 9.745], [1.538, 2.66, 9.745], [0.0, 3.547, 10.392], [-1.538, 0.884, 10.392], [-3.076, 3.548, 10.392], [-0.001, 3.548, 12.252], [-1.539, 0.885, 12.252], [1.537, 0.885, 12.252], [3.074, 1.772, 12.928], [-0.001, 1.772, 12.928], [-3.077, 1.772, 12.928], [-0.004, -0.002, 14.686], [-1.542, 2.662, 14.686], [1.534, 2.662, 14.686], [1.533, 0.885, 15.934], [-0.005, 3.548, 15.934], [-1.543, 0.885, 15.934], [3.073, 1.773, 17.38], [-0.003, 1.773, 17.38], [-3.078, 1.773, 17.38], [-1.542, 2.659, 18.737], [-0.004, 5.323, 18.737], [1.534, 2.659, 18.737], [-1.54, 0.886, 20.129], [-0.002, 3.55, 20.129], [1.536, 0.886, 20.129], [-1.541, 4.434, 21.512], [-0.003, 1.771, 21.512], [1.535, 4.434, 21.512]]}, "structure_relaxed_in_r2scan": {"lattice_angstrom": [[4.614, 2.664, 0.0], [-4.614, 2.664, 0.0], [-1.542, 0.882, 38.214]], "species": ["Hf", "Hf", "Hf", "C", "C", "C", "Hf", "Hf", "Hf", "Si", "Si", "Si", "C", "C", "C", "Si", "Si", "Si", "C", "C", "C", "Si", "Si", "Si", "C", "C", "C", "Si", "Si", "Si", "C", "C", "C", "Si", "Si", "Si", "C", "C", "C", "Si", "Si", "Si", "C", "C", "C", "Si", "Si", "Si", "C", "C", "C", "Si", "Si", "Si", "C", "C", "C", "Si", "Si", "Si", "C", "C", "C", "Si", "Si", "Si", "C", "C", "C", "Hf", "Hf", "Hf", "C", "C", "C", "Hf", "Hf", "Hf", "C", "C", "C", "Hf", "Hf", "Hf", "C", "C", "C"], "cartesian_positions_angstrom": [[-1.536, 4.444, -15.354], [0.002, 1.78, -15.354], [-3.074, 1.78, -15.354], [-1.536, 2.668, -13.938], [-4.612, 2.668, -13.938], [1.54, 2.668, -13.938], [-3.074, 3.556, -12.644], [0.002, 3.556, -12.644], [-1.536, 0.892, -12.644], [1.539, 2.665, -10.388], [-1.537, 2.665, -10.388], [0.001, 5.329, -10.388], [-3.075, 3.554, -9.744], [3.077, 3.554, -9.744], [0.001, 3.553, -9.744], [3.077, 3.553, -7.868], [-3.074, 3.553, -7.867], [0.001, 3.553, -7.868], [1.539, 4.441, -7.242], [-1.536, 4.441, -7.242], [0.002, 1.777, -7.242], [0.001, 1.776, -5.351], [1.539, 4.44, -5.351], [-1.536, 4.44, -5.351], [1.54, 0.888, -4.716], [-1.537, 0.889, -4.716], [0.001, 3.552, -4.716], [1.538, 0.888, -2.832], [-1.538, 0.888, -2.832], [0.0, 3.552, -2.832], [-1.538, 2.664, -2.209], [0.0, 0.0, -2.209], [1.538, 2.664, -2.209], [-1.538, 2.664, -0.315], [0.0, 0.0, -0.315], [1.538, 2.664, -0.315], [1.538, 0.888, 0.315], [-1.538, 0.888, 0.315], [0.0, 3.552, 0.315], [1.538, 0.888, 2.203], [-1.538, 0.888, 2.203], [0.0, 3.552, 2.203], [0.0, 1.776, 2.826], [1.538, 4.44, 2.826], [-1.538, 4.44, 2.826], [0.0, 1.774, 4.714], [1.538, 4.438, 4.714], [-1.538, 4.438, 4.714], [1.538, 0.886, 5.355], [-1.538, 0.887, 5.355], [-0.0, 3.55, 5.355], [-0.001, 3.55, 7.234], [-1.538, 0.886, 7.234], [1.538, 0.887, 7.234], [-4.614, 2.662, 7.868], [-1.539, 2.662, 7.868], [1.536, 2.663, 7.868], [-1.539, 2.663, 9.754], [-4.616, 2.663, 9.754], [1.537, 2.662, 9.754], [-0.001, 3.551, 10.39], [-1.54, 0.888, 10.39], [-3.078, 3.55, 10.39], [-0.002, 3.549, 12.266], [-1.54, 0.885, 12.266], [1.536, 0.885, 12.266], [3.074, 1.773, 12.934], [-0.002, 1.773, 12.934], [-3.078, 1.773, 12.934], [-0.002, -0.006, 14.691], [-1.54, 2.657, 14.691], [1.536, 2.657, 14.691], [1.536, 0.885, 15.946], [-0.002, 3.548, 15.946], [-1.54, 0.885, 15.946], [3.074, 1.772, 17.398], [-0.002, 1.772, 17.398], [-3.078, 1.772, 17.398], [-1.54, 2.66, 18.728], [-0.002, 5.324, 18.728], [1.536, 2.66, 18.728], [-1.54, 0.887, 20.133], [-0.002, 3.55, 20.133], [1.535, 0.887, 20.133], [-1.54, 4.437, 21.494], [-0.003, 1.774, 21.494], [1.535, 4.437, 21.494]]}}], "notes_on_the_results": {"notes": ["the search could add or remove atoms at the chemical potentials given, as if from a reservoir, and the interface energy includes what that gained; had the two crystals been their only source, with pure elements left over, the same cells would give 2.05 J/m², or less if those elements reacted in turn"]}, "run_times": ["structure search with the learned potential PET-MAD, 2 runs (87 to 189 atoms): 433 to 1,405 s each on 16 vCPUs (AMD EPYC).", "r²SCAN relaxation in our DFT code (87 atoms): 134 s on 16 vCPUs (AMD EPYC).", "r²SCAN single point in our DFT code (87 atoms): 264 s on 16 vCPUs (AMD EPYC)."]}